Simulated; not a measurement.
{"formula": "YFe4Al8", "space_group": "I4/mmm", "property": "surface energy and work function", "of": {"face": "(1 1 0)", "terminations": ["2 Fe, with 2 Al at 0.98 Å beneath it as cut", "2 Al, with 2 Al at 0.73 Å and YFe2 at 2.11 Å beneath it as cut"]}, "method": {"name": "r²SCAN on a slab", "program": "dft", "known_error": "In our r²SCAN tests on four faces of Fe and Ni, work functions were 0.25 to 1.0 eV too low, and Fe's mean surface energy matched measurement; other magnets' are untested."}, "notes": ["The slab was started in the crystal's magnetic order, and no other was tried at the face.", "The surface stress is rough: in our test on one face of a metal, it went from 0.8 to 1.9 N/m with the mesh and the thickness.", "The moments are sizes, for each element's outermost atoms, however deep those lie. Each is within a sphere whose radius is about 0.4 of its atom's shortest bond, so a change in that bond at the face changes the value by that alone.", "The cut breaks 32.5 Al–Al (2.76 to 3.17 Å), 26.0 Fe–Al (2.52 to 2.64 Å) and 6.5 Y–Fe (3.33 Å) bonds per nm², for the two new faces together.", "The slab's two sides differ, so its energy and stress are their means, and any pair of numbers is in the order of the terminations.", "The slab is bare and stoichiometric. A learned potential (PET-OMat) chose its cut and starting positions, from which r²SCAN relaxed it, with its middle held. A reconstruction may have been missed, and no other thickness was tried.", "The remaining notes are on the crystal's structure and ground state.", "r²SCAN can give a metal moments that are too large, or that the real one lacks, and can choose the wrong order."], "values": {"mean_surface_energy_J_per_m2": 1.98, "work_function_eV": [4.04, 4.5], "mean_tensile_surface_stress_averaged_over_directions_N_per_m": 0.8, "outer_atoms_move_out_from_slab_middle_A": [{"Fe": -0.16}, {"Al": -0.01}], "moment_within_spheres_of_topmost_atoms_μB": [{"Fe": 2.74}, {"Fe": 2.07}], "their_moment_within_spheres_in_the_crystal_μB": [{"Fe": 2.01}, {"Fe": 2.01}]}, "structure": {"cell": {"a": 8.718, "c": 4.997}, "sites": [["Y", "2a", 0, 0, 0], ["Fe", "8f", 0.25, 0.25, 0.25], ["Al", "8i", 0.3416, 0, 0], ["Al", "8j", 0.2776, 0.5, 0]], "relaxed_in": "r²SCAN", "starting_structure": "a calculated one from the Materials Project", "slab": {"atoms": 26, "thickness_A": 12.3, "surface_cell": {"a": 5.0, "b": 6.65, "gamma": 67.9}}}, "ground_state": {"method": "r²SCAN", "program": "dft", "energy_above_hull_meV_per_atom": 0, "magnetic_order": "ferromagnetic"}, "notes_on_the_results": {"notes": ["Another cut of this face gives 2.02 J/m², as the mean of its two sides.", "Another cut of this face gives 2.0 J/m²."]}, "run_times": {"this_property": ["The learned potential PET-OMat, first guess at the structure, which DFT may not use (13 atoms): 8 s on 4 vCPUs (Intel Xeon).", "The learned potential PET-OMat, screening and relaxations of candidate slabs, 3 runs (at most 96 atoms): from 53 s (1 face) to 3.0 min (12 faces) on 16 vCPUs, summing to 4.8 min.", "r²SCAN relaxation in a fixed cell, 6 runs (spin-polarised, cell with vacuum): from 39 s (26 atoms, 64 k-points, 4 steps) to 3.6 min (26 atoms, 64 k-points, 5 steps) on 16 vCPUs, summing to 12 min.", "r²SCAN single point, 10 runs (spin-polarised): from 16 s (13 atoms, 11×11×11 k-mesh) to 3.1 min (26 atoms, 121 k-points, cell with vacuum) on 16 vCPUs, summing to 16 min.", "Together these used 8.8 vCPU-hours.", "These runs were for 6 cuts of its faces together."]}}